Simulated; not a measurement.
{"material": "monolayer PdS₂ on As(0001)", "family": "contacts to monolayer semiconductors", "design": {"channel": "PdS2", "contact": "As", "face": null}, "system": "monolayer PdS₂ on As(0001)", "channel": "PdS₂", "contact": "As", "contact_structure": "arsenic type", "contact_face": "(0001)", "method": "One unstrained sheet on a slab of the contact, relaxed in r²SCAN+rVV10 by our DFT code, with 0.1 eV of Gaussian smearing, from a structure that the learned potential PET-MAD had chosen and relaxed. The free sheet's HSE06 band edges, with spin–orbit shifts from r²SCAN in VASP, are placed by the electrostatic potential at the sheet's innermost atoms. The values are the cells' weighted mean.", "check_against_measurements": {"summary": "Against published spectra of 18 monolayers on clean conductors (such as those of Bruix et al.), hole barriers were 0.20 eV off (root mean square, and 0.64 at worst), and the change from one channel to another 0.13 eV off, while three monolayer transistors' electron barriers (Xing et al. and Liu et al.) were 0.16 to 0.63 eV under the calculated ones. The change from one contact to another is much less sure: in those spectra it was 0.23 eV off, no better than predicting no change (0.20), and in devices, mostly of thicker flakes that were calculated as one sheet, it was 0.34 eV off against 0.42, a gain that rests on one laboratory's series, with only 5 of 14 large calculated changes measured at half their size or more. One more measured contact gave no result, as its relaxation didn't settle. A later comparison, with one spectrum each of MoSSe, WSSe, PtTe₂, phosphorene, arsenene and PbI₂ (such as that of Sakano et al.), was worse: their hole barriers were 0.38 eV off (0.73 for phosphorene), and a change of channel 0.41 eV, against 0.73 for predicting none. Beyond those, only the dichalcogenides of Mo and W, PtSe₂, InSe and GaSe were compared. The other properties, the metallic compounds and most of the other contacts weren't.", "properties": {"electron barrier": {"bar": "missed, with an error of 0.23 eV in a change of contact in spectra, against 0.20 for predicting no change, though it met the bar in devices and, over all the spectra, for a change of channel", "least_change_taken_as_resolved": "0.45 eV"}, "hole barrier": {"bar": "missed, with an error of 0.23 eV in a change of contact in spectra, against 0.20 for predicting no change, though it met the bar in devices and, over all the spectra, for a change of channel", "least_change_taken_as_resolved": "0.45 eV"}}, "failed": {"a barrier's change between two contacts, against spectra": "an error in a change of 0.23 eV, against a bar of 0.40 and 0.20 for predicting no change, though it beat that against devices"}}, "limits": "This is an ideal, clean and static contact to an undoped sheet, unlike a metal that is evaporated straight onto one. The free sheet's edges are moved rigidly, which leaves out the contact's screening of the gap and the mixing of their states. Barriers read from transistors can be far lower. Only pure Fe, Co and Ni have spin, and no charge density wave is looked for, though a contact's free top layer can relax into one. The sheet can shift one thin slab's work function by up to about 0.3 eV.", "definitions": "The electron barrier is the sheet's conduction edge less the Fermi level, and the hole barrier the Fermi level less its valence edge. The spacing is between the two facing planes of atoms. The work of separation parts the two without letting either relax.", "free_sheet": {"structure": "pentagonal", "lattice_A": [5.407, 5.526], "ionisation_energy_eV": 6.224, "electron_affinity_eV": 3.987}, "values": {"electron_barrier_eV": 0.513, "hole_barrier_eV": 1.724, "work_function_of_slab_underside_eV": 4.549, "vacuum_level_change_on_adding_sheet_eV": -0.012, "rigid_work_of_separation_J_per_m2": 0.287, "spacing_between_outer_planes_A": 3.052}, "cells": [{"contact_thickness": "6 planes", "contact_strains": [0.0312, -0.0134], "area_A2": 149.4, "weight": 0.5, "values": {"electron_barrier_eV": 0.516, "hole_barrier_eV": 1.721, "work_function_of_slab_underside_eV": 4.549, "vacuum_level_change_on_adding_sheet_eV": -0.011, "rigid_work_of_separation_J_per_m2": 0.286, "spacing_between_outer_planes_A": 3.057}, "largest_force_eV_per_A": 0.01, "structure_from_learned_potential": {"cell_A": [[5.407, 5.526, 0.0], [-16.221, 11.052, 0.0], [0.0, 0.0, 27.446]], "symbols": ["S", "S", "Pd", "Pd", "S", "S", "S", "S", "Pd", "Pd", "S", "S", "S", "S", "Pd", "Pd", "S", "S", "S", "S", "Pd", "Pd", "S", "S", "S", "S", "Pd", "Pd", "S", "S", "As", "As", "As", "As", "As", "As", "As", "As", "As", "As", "As", "As", "As", "As", "As", "As", "As", "As", "As", "As", "As", "As", "As", "As", "As", "As", "As", "As", "As", "As", "As", "As", "As", "As", "As", "As", "As", "As", "As", "As", "As", "As", "As", "As", "As", "As", "As", "As", "As", "As", "As", "As", "As", "As", "As", "As", "As", "As", "As", "As", "As", "As", "As", "As", "As", "As", "As", "As", "As", "As", "As", "As"], "positions_A": [[-19.511, 22.569, 20.25], [-17.894, 25.318, 20.276], [-17.37, 23.178, 19.569], [-14.682, 25.952, 19.59], [-16.838, 26.584, 18.996], [-15.2, 23.771, 18.968], [-14.088, 17.039, 20.306], [-12.52, 19.793, 20.323], [-11.962, 17.657, 19.593], [-9.266, 20.429, 19.633], [-11.424, 21.07, 19.096], [-9.817, 18.279, 18.951], [-14.149, 22.594, 20.344], [-12.554, 25.373, 20.324], [-11.983, 23.205, 19.743], [-9.267, 25.952, 19.699], [-11.415, 26.528, 19.011], [-9.842, 23.808, 19.102], [-8.682, 11.511, 20.446], [-7.123, 14.298, 20.385], [-6.56, 12.144, 19.716], [-3.841, 14.898, 19.726], [-5.988, 15.508, 19.121], [-4.425, 12.767, 19.03], [-8.73, 17.073, 20.269], [-7.113, 19.83, 20.291], [-6.555, 17.664, 19.699], [-3.852, 20.424, 19.677], [-6.001, 21.007, 18.972], [-4.375, 18.239, 19.145], [-9.927, 12.83, 15.802], [-6.325, 11.912, 15.929], [-12.642, 10.05, 15.833], [-9.014, 9.148, 15.942], [-5.426, 8.206, 15.993], [-1.766, 7.252, 16.015], [1.854, 6.302, 15.872], [-8.11, 5.44, 16.029], [-4.449, 4.504, 15.988], [-0.877, 3.529, 15.853], [2.745, 2.667, 15.824], [0.029, -0.09, 15.787], [-14.103, 11.602, 14.518], [-10.512, 10.65, 14.587], [-11.415, 14.361, 14.501], [-7.8, 13.427, 14.558], [-9.594, 6.976, 14.698], [-6.006, 6.042, 14.74], [-2.39, 5.152, 14.67], [-6.906, 9.75, 14.673], [-3.29, 8.817, 14.758], [0.306, 7.897, 14.701], [-1.506, 1.436, 14.525], [1.207, 4.196, 14.569], [-9.312, 15.043, 12.233], [-11.114, 8.596, 12.233], [-12.016, 12.28, 12.233], [-8.411, 11.359, 12.233], [-4.806, 10.438, 12.233], [-1.202, 9.517, 12.233], [-3.004, 3.07, 12.233], [-7.51, 7.675, 12.233], [-3.905, 6.754, 12.233], [-0.3, 5.833, 12.233], [3.304, 4.912, 12.233], [0.601, 2.149, 12.233], [2.704, 2.763, 10.95], [-9.913, 12.894, 10.95], [0.0, 0.0, 10.95], [-12.616, 10.131, 10.95], [-9.012, 9.21, 10.95], [-5.407, 8.289, 10.95], [-1.802, 7.368, 10.95], [-6.308, 11.973, 10.95], [-8.11, 5.526, 10.95], [-4.506, 4.605, 10.95], [-0.901, 3.684, 10.95], [1.802, 6.447, 10.95], [-14.118, 11.666, 8.293], [-10.514, 10.745, 8.293], [-11.415, 14.429, 8.293], [-7.81, 13.508, 8.293], [-9.612, 7.061, 8.293], [-6.008, 6.14, 8.293], [-2.403, 5.219, 8.293], [-6.909, 9.824, 8.293], [-3.304, 8.903, 8.293], [0.3, 7.982, 8.293], [-1.502, 1.535, 8.293], [1.202, 4.298, 8.293], [3.304, 4.912, 7.0], [-9.312, 15.043, 7.0], [0.601, 2.149, 7.0], [-12.016, 12.28, 7.0], [-8.411, 11.359, 7.0], [-4.806, 10.438, 7.0], [-1.202, 9.517, 7.0], [-11.114, 8.596, 7.0], [-7.51, 7.675, 7.0], [-3.905, 6.754, 7.0], [-0.3, 5.833, 7.0], [-3.004, 3.07, 7.0]]}, "structure_after_dft": {"cell_A": [[5.407, 5.526, 0.0], [-16.221, 11.052, 0.0], [0.0, 0.0, 27.446]], "symbols": ["S", "S", "Pd", "Pd", "S", "S", "S", "S", "Pd", "Pd", "S", "S", "S", "S", "Pd", "Pd", "S", "S", "S", "S", "Pd", "Pd", "S", "S", "S", "S", "Pd", "Pd", "S", "S", "As", "As", "As", "As", "As", "As", "As", "As", "As", "As", "As", "As", "As", "As", "As", "As", "As", "As", "As", "As", "As", "As", "As", "As", "As", "As", "As", "As", "As", "As", "As", "As", "As", "As", "As", "As", "As", "As", "As", "As", "As", "As", "As", "As", "As", "As", "As", "As", "As", "As", "As", "As", "As", "As", "As", "As", "As", "As", "As", "As", "As", "As", "As", "As", "As", "As", "As", "As", "As", "As", "As", "As"], "positions_A": [[-19.505, 22.563, 20.072], [-17.885, 25.309, 20.099], [-17.375, 23.177, 19.36], [-14.68, 25.955, 19.383], [-16.845, 26.588, 18.808], [-15.204, 23.778, 18.736], [-14.098, 17.044, 20.108], [-12.53, 19.792, 20.118], [-11.975, 17.657, 19.39], [-9.27, 20.432, 19.442], [-11.425, 21.075, 18.893], [-9.827, 18.287, 18.758], [-14.156, 22.592, 20.134], [-12.562, 25.367, 20.128], [-11.998, 23.209, 19.532], [-9.267, 25.957, 19.478], [-11.422, 26.525, 18.794], [-9.855, 23.811, 18.891], [-8.677, 11.5, 20.295], [-7.134, 14.292, 20.217], [-6.564, 12.142, 19.543], [-3.832, 14.896, 19.56], [-5.981, 15.503, 18.956], [-4.429, 12.769, 18.858], [-8.738, 17.065, 20.072], [-7.126, 19.822, 20.113], [-6.564, 17.661, 19.517], [-3.854, 20.42, 19.476], [-6.009, 21.001, 18.776], [-4.377, 18.226, 18.973], [-9.918, 12.822, 15.691], [-6.321, 11.896, 15.791], [-12.642, 10.034, 15.736], [-8.995, 9.133, 15.82], [-5.427, 8.187, 15.843], [-1.762, 7.238, 15.904], [1.877, 6.291, 15.763], [-8.105, 5.428, 15.904], [-4.44, 4.501, 15.858], [-0.877, 3.506, 15.733], [2.755, 2.655, 15.731], [0.035, -0.099, 15.673], [-14.094, 11.591, 14.417], [-10.517, 10.637, 14.487], [-11.413, 14.348, 14.397], [-7.801, 13.421, 14.441], [-9.593, 6.968, 14.564], [-6.006, 6.026, 14.595], [-2.376, 5.137, 14.544], [-6.907, 9.739, 14.522], [-3.286, 8.8, 14.625], [0.316, 7.88, 14.592], [-1.496, 1.418, 14.396], [1.216, 4.18, 14.465], [-9.312, 15.043, 12.21], [-11.114, 8.596, 12.21], [-12.016, 12.28, 12.21], [-8.411, 11.359, 12.21], [-4.806, 10.438, 12.21], [-1.202, 9.517, 12.21], [-3.004, 3.07, 12.21], [-7.51, 7.675, 12.21], [-3.905, 6.754, 12.21], [-0.3, 5.833, 12.21], [3.304, 4.912, 12.21], [0.601, 2.149, 12.21], [2.704, 2.763, 10.946], [-9.913, 12.894, 10.946], [0.0, 0.0, 10.946], [-12.616, 10.131, 10.946], [-9.012, 9.21, 10.946], [-5.407, 8.289, 10.946], [-1.802, 7.368, 10.946], [-6.308, 11.973, 10.946], [-8.11, 5.526, 10.946], [-4.506, 4.605, 10.946], [-0.901, 3.684, 10.946], [1.802, 6.447, 10.946], [-14.118, 11.666, 8.666], [-10.514, 10.745, 8.666], [-11.415, 14.429, 8.666], [-7.81, 13.508, 8.666], [-9.612, 7.061, 8.666], [-6.008, 6.14, 8.666], [-2.403, 5.219, 8.666], [-6.909, 9.824, 8.666], [-3.304, 8.903, 8.666], [0.3, 7.982, 8.666], [-1.502, 1.535, 8.666], [1.202, 4.298, 8.666], [3.304, 4.912, 7.382], [-9.312, 15.043, 7.382], [0.601, 2.149, 7.382], [-12.016, 12.28, 7.382], [-8.411, 11.359, 7.382], [-4.806, 10.438, 7.382], [-1.202, 9.517, 7.382], [-11.114, 8.596, 7.382], [-7.51, 7.675, 7.382], [-3.905, 6.754, 7.382], [-0.3, 5.833, 7.382], [-3.004, 3.07, 7.382]]}}, {"contact_thickness": "8 planes", "contact_strains": [0.0312, -0.0134], "area_A2": 149.4, "weight": 0.5, "values": {"electron_barrier_eV": 0.51, "hole_barrier_eV": 1.727, "work_function_of_slab_underside_eV": 4.548, "vacuum_level_change_on_adding_sheet_eV": -0.014, "rigid_work_of_separation_J_per_m2": 0.289, "spacing_between_outer_planes_A": 3.046}, "largest_force_eV_per_A": 0.02, "structure_from_learned_potential": {"cell_A": [[5.407, 5.526, 0.0], [-16.221, 11.052, 0.0], [0.0, 0.0, 31.396]], "symbols": ["S", "S", "Pd", "Pd", "S", "S", "S", "S", "Pd", "Pd", "S", "S", "S", "S", "Pd", "Pd", "S", "S", "S", "S", "Pd", "Pd", "S", "S", "S", "S", "Pd", "Pd", "S", "S", "As", "As", "As", "As", "As", "As", "As", "As", "As", "As", "As", "As", "As", "As", "As", "As", "As", "As", "As", "As", "As", "As", "As", "As", "As", "As", "As", "As", "As", "As", "As", "As", "As", "As", "As", "As", "As", "As", "As", "As", "As", "As", "As", "As", "As", "As", "As", "As", "As", "As", "As", "As", "As", "As", "As", "As", "As", "As", "As", "As", "As", "As", "As", "As", "As", "As", "As", "As", "As", "As", "As", "As", "As", "As", "As", "As", "As", "As", "As", "As", "As", "As", "As", "As", "As", "As", "As", "As", "As", "As", "As", "As", "As", "As", "As", "As"], "positions_A": [[-11.495, 11.629, 24.3], [-9.904, 14.407, 24.275], [-9.333, 12.242, 23.682], [-6.618, 14.99, 23.647], [-8.766, 15.569, 22.967], [-7.193, 12.848, 23.034], [-6.089, 6.112, 24.228], [-4.473, 8.87, 24.254], [-3.913, 6.704, 23.666], [-1.208, 9.462, 23.637], [-3.359, 10.04, 22.93], [-1.734, 7.28, 23.11], [-6.039, 11.605, 24.246], [-4.463, 14.357, 24.263], [-3.91, 12.22, 23.538], [-1.215, 14.993, 23.58], [-3.37, 15.633, 23.03], [-1.763, 12.84, 22.9], [-0.644, 0.555, 24.199], [0.974, 3.306, 24.227], [1.5, 1.164, 23.527], [4.189, 3.936, 23.541], [2.032, 4.564, 22.94], [3.672, 1.753, 22.926], [-0.624, 6.071, 24.396], [0.931, 8.859, 24.334], [1.495, 6.705, 23.657], [4.213, 9.462, 23.672], [2.064, 10.076, 23.078], [3.631, 7.329, 22.973], [-9.884, 12.782, 19.948], [-6.261, 11.837, 19.819], [-12.568, 10.031, 19.924], [-8.99, 9.064, 19.805], [-5.364, 8.192, 19.782], [-1.811, 7.298, 19.752], [1.784, 6.383, 19.866], [-8.082, 5.438, 19.743], [-4.531, 4.518, 19.782], [-0.904, 3.618, 19.882], [2.678, 2.688, 19.926], [-0.006, -0.084, 19.962], [-14.122, 11.573, 18.678], [-10.504, 10.678, 18.61], [-11.406, 14.346, 18.69], [-7.808, 13.424, 18.637], [-9.615, 6.967, 18.48], [-5.994, 6.077, 18.475], [-2.404, 5.122, 18.534], [-6.902, 9.724, 18.525], [-3.304, 8.834, 18.458], [0.309, 7.9, 18.501], [-1.489, 1.451, 18.633], [1.199, 4.226, 18.605], [-9.312, 15.043, 16.169], [-11.114, 8.596, 16.169], [-12.016, 12.28, 16.169], [-8.411, 11.359, 16.169], [-4.806, 10.438, 16.169], [-1.202, 9.517, 16.169], [-3.004, 3.07, 16.169], [-7.51, 7.675, 16.169], [-3.905, 6.754, 16.169], [-0.3, 5.833, 16.169], [3.304, 4.912, 16.169], [0.601, 2.149, 16.169], [2.704, 2.763, 14.884], [-9.913, 12.894, 14.884], [0.0, 0.0, 14.884], [-12.616, 10.131, 14.884], [-9.012, 9.21, 14.884], [-5.407, 8.289, 14.884], [-1.802, 7.368, 14.884], [-6.308, 11.973, 14.884], [-8.11, 5.526, 14.884], [-4.506, 4.605, 14.884], [-0.901, 3.684, 14.884], [1.802, 6.447, 14.884], [-14.118, 11.666, 12.23], [-10.514, 10.745, 12.23], [-11.415, 14.429, 12.23], [-7.81, 13.508, 12.23], [-9.612, 7.061, 12.23], [-6.008, 6.14, 12.23], [-2.403, 5.219, 12.23], [-6.909, 9.824, 12.23], [-3.304, 8.903, 12.23], [0.3, 7.982, 12.23], [-1.502, 1.535, 12.23], [1.202, 4.298, 12.23], [3.304, 4.912, 10.944], [-9.312, 15.043, 10.944], [0.601, 2.149, 10.944], [-12.016, 12.28, 10.944], [-8.411, 11.359, 10.944], [-4.806, 10.438, 10.944], [-1.202, 9.517, 10.944], [-11.114, 8.596, 10.944], [-7.51, 7.675, 10.944], [-3.905, 6.754, 10.944], [-0.3, 5.833, 10.944], [-3.004, 3.07, 10.944], [2.704, 2.763, 8.293], [-9.913, 12.894, 8.293], [0.0, 0.0, 8.293], [-12.616, 10.131, 8.293], [-9.012, 9.21, 8.293], [-5.407, 8.289, 8.293], [-1.802, 7.368, 8.293], [-6.308, 11.973, 8.293], [-8.11, 5.526, 8.293], [-4.506, 4.605, 8.293], [-0.901, 3.684, 8.293], [1.802, 6.447, 8.293], [-1.502, 1.535, 7.0], [-14.118, 11.666, 7.0], [1.202, 4.298, 7.0], [-11.415, 14.429, 7.0], [-7.81, 13.508, 7.0], [-9.612, 7.061, 7.0], [-6.008, 6.14, 7.0], [-10.514, 10.745, 7.0], [-6.909, 9.824, 7.0], [-3.304, 8.903, 7.0], [0.3, 7.982, 7.0], [-2.403, 5.219, 7.0]]}, "structure_after_dft": {"cell_A": [[5.407, 5.526, 0.0], [-16.221, 11.052, 0.0], [0.0, 0.0, 31.396]], "symbols": ["S", "S", "Pd", "Pd", "S", "S", "S", "S", "Pd", "Pd", "S", "S", "S", "S", "Pd", "Pd", "S", "S", "S", "S", "Pd", "Pd", "S", "S", "S", "S", "Pd", "Pd", "S", "S", "As", "As", "As", "As", "As", "As", "As", "As", "As", "As", "As", "As", "As", "As", "As", "As", "As", "As", "As", "As", "As", "As", "As", "As", "As", "As", "As", "As", "As", "As", "As", "As", "As", "As", "As", "As", "As", "As", "As", "As", "As", "As", "As", "As", "As", "As", "As", "As", "As", "As", "As", "As", "As", "As", "As", "As", "As", "As", "As", "As", "As", "As", "As", "As", "As", "As", "As", "As", "As", "As", "As", "As", "As", "As", "As", "As", "As", "As", "As", "As", "As", "As", "As", "As", "As", "As", "As", "As", "As", "As", "As", "As", "As", "As", "As", "As"], "positions_A": [[-11.506, 11.623, 23.915], [-9.918, 14.4, 23.899], [-9.352, 12.243, 23.297], [-6.622, 14.991, 23.25], [-8.776, 15.56, 22.571], [-7.211, 12.847, 22.651], [-6.102, 6.102, 23.859], [-4.49, 8.86, 23.9], [-3.926, 6.698, 23.313], [-1.212, 9.455, 23.268], [-3.367, 10.03, 22.56], [-1.743, 7.265, 22.767], [-6.051, 11.606, 23.871], [-4.476, 14.352, 23.88], [-3.925, 12.216, 23.157], [-1.222, 14.992, 23.21], [-3.376, 15.635, 22.652], [-1.775, 12.843, 22.529], [-0.644, 0.544, 23.839], [0.978, 3.29, 23.868], [1.49, 1.157, 23.136], [4.184, 3.935, 23.152], [2.019, 4.566, 22.574], [3.663, 1.754, 22.518], [-0.624, 6.057, 24.068], [0.917, 8.847, 23.998], [1.486, 6.701, 23.311], [4.216, 9.456, 23.332], [2.065, 10.068, 22.743], [3.62, 7.33, 22.624], [-9.877, 12.765, 19.697], [-6.235, 11.815, 19.564], [-12.551, 10.026, 19.654], [-8.987, 9.026, 19.531], [-5.35, 8.174, 19.526], [-1.797, 7.285, 19.467], [1.791, 6.37, 19.557], [-8.069, 5.422, 19.465], [-4.527, 4.5, 19.509], [-0.884, 3.607, 19.591], [2.678, 2.67, 19.624], [0.0, -0.096, 19.687], [-14.116, 11.552, 18.389], [-10.486, 10.659, 18.345], [-11.397, 14.327, 18.414], [-7.796, 13.404, 18.391], [-9.607, 6.94, 18.198], [-5.982, 6.065, 18.206], [-2.406, 5.108, 18.26], [-6.893, 9.703, 18.268], [-3.3, 8.818, 18.192], [0.31, 7.893, 18.212], [-1.48, 1.442, 18.339], [1.203, 4.215, 18.295], [-9.312, 15.043, 16.004], [-11.114, 8.596, 16.004], [-12.016, 12.28, 16.004], [-8.411, 11.359, 16.004], [-4.806, 10.438, 16.004], [-1.202, 9.517, 16.004], [-3.004, 3.07, 16.004], [-7.51, 7.675, 16.004], [-3.905, 6.754, 16.004], [-0.3, 5.833, 16.004], [3.304, 4.912, 16.004], [0.601, 2.149, 16.004], [2.704, 2.763, 14.74], [-9.913, 12.894, 14.74], [0.0, 0.0, 14.74], [-12.616, 10.131, 14.74], [-9.012, 9.21, 14.74], [-5.407, 8.289, 14.74], [-1.802, 7.368, 14.74], [-6.308, 11.973, 14.74], [-8.11, 5.526, 14.74], [-4.506, 4.605, 14.74], [-0.901, 3.684, 14.74], [1.802, 6.447, 14.74], [-14.118, 11.666, 12.469], [-10.514, 10.745, 12.469], [-11.415, 14.429, 12.469], [-7.81, 13.508, 12.469], [-9.612, 7.061, 12.469], [-6.008, 6.14, 12.469], [-2.403, 5.219, 12.469], [-6.909, 9.824, 12.469], [-3.304, 8.903, 12.469], [0.3, 7.982, 12.469], [-1.502, 1.535, 12.469], [1.202, 4.298, 12.469], [3.304, 4.912, 11.207], [-9.312, 15.043, 11.207], [0.601, 2.149, 11.207], [-12.016, 12.28, 11.207], [-8.411, 11.359, 11.207], [-4.806, 10.438, 11.207], [-1.202, 9.517, 11.207], [-11.114, 8.596, 11.207], [-7.51, 7.675, 11.207], [-3.905, 6.754, 11.207], [-0.3, 5.833, 11.207], [-3.004, 3.07, 11.207], [2.704, 2.763, 8.929], [-9.913, 12.894, 8.929], [0.0, 0.0, 8.929], [-12.616, 10.131, 8.929], [-9.012, 9.21, 8.929], [-5.407, 8.289, 8.929], [-1.802, 7.368, 8.929], [-6.308, 11.973, 8.929], [-8.11, 5.526, 8.929], [-4.506, 4.605, 8.929], [-0.901, 3.684, 8.929], [1.802, 6.447, 8.929], [-1.502, 1.535, 7.648], [-14.118, 11.666, 7.648], [1.202, 4.298, 7.648], [-11.415, 14.429, 7.648], [-7.81, 13.508, 7.648], [-9.612, 7.061, 7.648], [-6.008, 6.14, 7.648], [-10.514, 10.745, 7.648], [-6.909, 9.824, 7.648], [-3.304, 8.903, 7.648], [0.3, 7.982, 7.648], [-2.403, 5.219, 7.648]]}}], "run_times": ["starting structure from the learned potential PET-MAD, 2 runs (102 to 126 atoms): 93 to 105 s each on 16 vCPUs (AMD EPYC).", "r²SCAN+rVV10 relaxation in our DFT code, 2 runs (102 to 126 atoms): 624 to 1,435 s each on 60 vCPUs (AMD EPYC).", "r²SCAN+rVV10 single point in our DFT code, 2 runs (102 to 126 atoms): 171 to 248 s each on 60 vCPUs (AMD EPYC, Intel Xeon).", "r²SCAN+rVV10 single points on the whole and its two parts in our DFT code, 2 runs (102 to 126 atoms): 128 to 206 s each on 60 vCPUs (AMD EPYC)."]}